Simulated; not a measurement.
{"series": "On fluorinated α-Al₂O₃(0001), with 15.3 F per nm², Si(CH₃)₃L hands one L to one Al atom, and leaves with one of the surface's halogen atoms", "what_changes": "the ligand L", "about": "These values are gathered from the members' own records, and the series may have further members that aren't given here. A pair of members is compared in the methods that have both. The methods disagree on it if two put it in opposite orders, each by more than any stated margin, and it's otherwise too close to tell if one is within that margin. Signs are counted likewise. A percentage is null where the mean size is within the margin. Agreement between methods doesn't show that they're right.", "quantities": [{"quantity": "the adsorption energy, in eV", "methods_and_checks": ["A model of a step in thermal atomic layer etching. Materials and reagents are varied systematically, so this pair needn't be a known or workable etch. A star marks what is bound to the surface. Each gas is the one written molecule, though some would condense or form dimers, as those of Al and Ga do strongly. Plane-wave PAW DFT on slabs in the DFT code, with no zero-point terms. A learned potential proposed the structures, r²SCAN+rVV10 converged them, and any other method is a single point on those. This sort missed our check against the temperatures at which chlorosilanes begin to exchange Cl for F on fluoride powders, which tests only an order. Over 14 cases, the path's highest point over the free reagent in r²SCAN+rVV10 put 16 of 22 like pairs (73%) in the measured order, where the mark was 75% and chance gives 50%. No other reagent or sort of surface was tested. Si(CH₃)₄, which doesn't react, lay above SiCl₄ on 5 of the 5 fluorides that have both values, where the mark was 5 of 6. No single step's measured barrier was found. RPBE has no dispersion term, so can put a state that dispersion binds, as it does a large adsorbed molecule, far too high. The methods' agreement is therefore also counted without it. A search with twice the effort and another seed led DFT to a highest saddle or a product over 0.1 eV lower in 8 of 28 repeated cases (by up to 1.19 eV), and to another sort of outcome in 3. On bare oxides alone, it found a lower one in 4 of 7. "], "members": [{"member": "CH₃", "note": "F* + Si(CH₃)₄ → CH₃* + SiF(CH₃)₃. Its own record lists a doubt.", "r²SCAN+rVV10": -0.27, "HSE06-D3(BJ)": -0.37, "rev-vdW-DF2": -0.24, "RPBE": 0.16, "ωB97M-V": -0.3}, {"member": "Cl", "note": "F* + SiCl(CH₃)₃ → Cl* + SiF(CH₃)₃. Its own record lists a doubt.", "r²SCAN+rVV10": -0.32, "HSE06-D3(BJ)": -0.43, "rev-vdW-DF2": -0.29, "RPBE": 0.17, "ωB97M-V": -0.35}, {"member": "NMe₂", "note": "F* + Si(CH₃)₃(NMe₂) → NMe₂* + SiF(CH₃)₃. NMe₂ is dimethylamide. Its own record lists a doubt.", "r²SCAN+rVV10": -0.49, "HSE06-D3(BJ)": -0.59, "rev-vdW-DF2": -0.42, "RPBE": 0.32, "ωB97M-V": -0.54}, {"member": "OCH₃", "note": "F* + Si(CH₃)₃(OCH₃) → OCH₃* + SiF(CH₃)₃. Its own record lists a doubt.", "r²SCAN+rVV10": -0.42, "HSE06-D3(BJ)": -0.5, "rev-vdW-DF2": -0.35, "RPBE": 0.26, "ωB97M-V": -0.45}], "agreement": {"margin": 0.03, "all methods but RPBE": {"on_each_member's_sign": {"agree": 4, "disagree": 0}, "on_each_pair's_order": {"agree": 6, "disagree": 0}}, "all methods": {"on_each_member's_sign": {"agree": 0, "disagree": 4}, "on_each_pair's_order": {"agree": 0, "disagree": 5, "too_close_to_tell": 1}}, "HSE06-D3(BJ) against r²SCAN+rVV10": {"on_each_member's_sign": {"agree": 4, "disagree": 0}, "on_each_pair's_order": {"agree": 6, "disagree": 0}, "mean_difference": -0.0975, "mean_absolute_difference_as_percent_of_the_mean_size": 26.0, "mean_absolute_difference_in_changes_between_members_as_percent_of_their_mean_size": 11.8}, "rev-vdW-DF2 against r²SCAN+rVV10": {"on_each_member's_sign": {"agree": 4, "disagree": 0}, "on_each_pair's_order": {"agree": 6, "disagree": 0}, "mean_difference": 0.05, "mean_absolute_difference_as_percent_of_the_mean_size": 13.3, "mean_absolute_difference_in_changes_between_members_as_percent_of_their_mean_size": 21.1}, "ωB97M-V against r²SCAN+rVV10": {"on_each_member's_sign": {"agree": 4, "disagree": 0}, "on_each_pair's_order": {"agree": 6, "disagree": 0}, "mean_difference": -0.035, "mean_absolute_difference_as_percent_of_the_mean_size": 9.3, "mean_absolute_difference_in_changes_between_members_as_percent_of_their_mean_size": 7.9}, "RPBE against r²SCAN+rVV10": {"on_each_member's_sign": {"agree": 0, "disagree": 4}, "on_each_pair's_order": {"agree": 0, "disagree": 5, "too_close_to_tell": 1}, "mean_difference": 0.603, "mean_absolute_difference_as_percent_of_the_mean_size": 160.7, "mean_absolute_difference_in_changes_between_members_as_percent_of_their_mean_size": 175.0}}}, {"quantity": "the reaction energy, in eV", "methods_and_checks": ["A model of a step in thermal atomic layer etching. Materials and reagents are varied systematically, so this pair needn't be a known or workable etch. A star marks what is bound to the surface. Each gas is the one written molecule, though some would condense or form dimers, as those of Al and Ga do strongly. Plane-wave PAW DFT on slabs in the DFT code, with no zero-point terms. A learned potential proposed the structures, r²SCAN+rVV10 converged them, and any other method is a single point on those. This sort missed our check against the temperatures at which chlorosilanes begin to exchange Cl for F on fluoride powders, which tests only an order. Over 14 cases, the path's highest point over the free reagent in r²SCAN+rVV10 put 16 of 22 like pairs (73%) in the measured order, where the mark was 75% and chance gives 50%. No other reagent or sort of surface was tested. Si(CH₃)₄, which doesn't react, lay above SiCl₄ on 5 of the 5 fluorides that have both values, where the mark was 5 of 6. No single step's measured barrier was found. RPBE has no dispersion term, so can put a state that dispersion binds, as it does a large adsorbed molecule, far too high. The methods' agreement is therefore also counted without it. A search with twice the effort and another seed led DFT to a highest saddle or a product over 0.1 eV lower in 8 of 28 repeated cases (by up to 1.19 eV), and to another sort of outcome in 3. On bare oxides alone, it found a lower one in 4 of 7. "], "members": [{"member": "CH₃", "note": "F* + Si(CH₃)₄ → CH₃* + SiF(CH₃)₃. The surface after is in the lowest form that was found with the ligand on that atom, and not the path's own. Its own record lists a doubt.", "r²SCAN+rVV10": 1.32, "rev-vdW-DF2": 1.27, "RPBE": 1.45, "HSE06-D3(BJ)": 1.24, "ωB97M-V": 1.27}, {"member": "Cl", "note": "F* + SiCl(CH₃)₃ → Cl* + SiF(CH₃)₃. The surface after is in the lowest form that was found with the ligand on that atom, and not the path's own. Its own record lists a doubt.", "r²SCAN+rVV10": 0.75, "rev-vdW-DF2": 0.74, "RPBE": 0.95, "HSE06-D3(BJ)": 0.65, "ωB97M-V": 0.69}, {"member": "NMe₂", "note": "F* + Si(CH₃)₃(NMe₂) → NMe₂* + SiF(CH₃)₃. NMe₂ is dimethylamide. The surface after is in the lowest form that was found with the ligand on that atom, and not the path's own. Its own record lists a doubt.", "r²SCAN+rVV10": 0.89, "rev-vdW-DF2": 0.95, "RPBE": 1.57, "HSE06-D3(BJ)": 0.8, "ωB97M-V": 0.82}, {"member": "OCH₃", "note": "F* + Si(CH₃)₃(OCH₃) → OCH₃* + SiF(CH₃)₃. The surface after is in the lowest form that was found with the ligand on that atom, and not the path's own. Its own record lists a doubt.", "r²SCAN+rVV10": -0.38, "rev-vdW-DF2": -0.38, "RPBE": -0.13, "HSE06-D3(BJ)": -0.43, "ωB97M-V": -0.44}], "agreement": {"margin": 0.03, "all methods but RPBE": {"on_each_member's_sign": {"agree": 4, "disagree": 0}, "on_each_pair's_order": {"agree": 6, "disagree": 0}}, "all methods": {"on_each_member's_sign": {"agree": 4, "disagree": 0}, "on_each_pair's_order": {"agree": 5, "disagree": 1}}, "rev-vdW-DF2 against r²SCAN+rVV10": {"on_each_member's_sign": {"agree": 4, "disagree": 0}, "on_each_pair's_order": {"agree": 6, "disagree": 0}, "mean_difference": 0.0, "mean_absolute_difference_as_percent_of_the_mean_size": 3.6, "mean_absolute_difference_in_changes_between_members_as_percent_of_their_mean_size": 6.5}, "HSE06-D3(BJ) against r²SCAN+rVV10": {"on_each_member's_sign": {"agree": 4, "disagree": 0}, "on_each_pair's_order": {"agree": 6, "disagree": 0}, "mean_difference": -0.08, "mean_absolute_difference_as_percent_of_the_mean_size": 9.6, "mean_absolute_difference_in_changes_between_members_as_percent_of_their_mean_size": 3.1}, "ωB97M-V against r²SCAN+rVV10": {"on_each_member's_sign": {"agree": 4, "disagree": 0}, "on_each_pair's_order": {"agree": 6, "disagree": 0}, "mean_difference": -0.06, "mean_absolute_difference_as_percent_of_the_mean_size": 7.2, "mean_absolute_difference_in_changes_between_members_as_percent_of_their_mean_size": 1.1}, "RPBE against r²SCAN+rVV10": {"on_each_member's_sign": {"agree": 4, "disagree": 0}, "on_each_pair's_order": {"agree": 5, "disagree": 1}, "mean_difference": 0.315, "mean_absolute_difference_as_percent_of_the_mean_size": 37.7, "mean_absolute_difference_in_changes_between_members_as_percent_of_their_mean_size": 32.4}}}]}